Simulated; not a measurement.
{"title": "On ScF₃(100) at its fivefold site, HI hands one I to one Sc atom, and leaves with one of the surface's halogen atoms", "sort": "barrier of a ligand exchange", "process": "A model of a step in thermal atomic layer etching. Materials and reagents are varied systematically, so this pair needn't be a known or workable etch.", "equation": "F* + HI → I* + HF", "notation": "A star marks what is bound to the surface. Each gas is the one written molecule, though some would condense or form dimers, as those of Al and Ga do strongly.", "surface": "ScF₃(100) at its fivefold site. The reacting atom is one of the top Sc atoms, chosen for its low coordination. It starts with 5 F as neighbours, of which no F is terminal. Only paths that hand the ligand to that atom were searched.", "series": [{"series": "On fluorides and fluorinated surfaces, HI hands one I to a metal atom, and leaves with one of the surface's halogen atoms", "what_changes": "the surface", "here": "ScF₃(100) at its fivefold site"}, {"series": "On ScF₃(100) at its fivefold site, a reagent hands one I to one Sc atom, and leaves with one of the surface's halogen atoms", "what_changes": "the reagent", "here": "HI"}, {"series": "On ScF₃(100) at its fivefold site, HL hands one L to one Sc atom, and leaves with one of the surface's halogen atoms", "what_changes": "the ligand L", "here": "I"}], "method": {"slab": "The slab was cut from the crystal, at r²SCAN+rVV10's lattice, as a stoichiometric and nonpolar one whose ending the learned potential PET-MAD chose. Both its sides were relaxed in r²SCAN+rVV10 before its lowest atoms were held. For this record DFT relaxed all but the 35 held atoms of the slab's 120 (Sc₃₀F₉₀), in a periodic cell of 12.72 by 12.72 Å at 90° (1.62 nm²) that is 27.5 Å high.", "dft": "Plane-wave PAW DFT, with a cutoff of 570 eV (around which the plane waves fade out), the Γ point alone, Gaussian smearing of 0.02 eV and a dipole correction. Each gas is one molecule in a box, at the same cutoff. Structures were converged on r²SCAN+rVV10's own forces, to 0.03 eV/Å unless a doubt says otherwise, by our optimiser, in which a learned potential only chooses the next point. Each energy is then a single point with a search for lower electronic states, magnetic ones included. The values in HSE06-D3(BJ), rev-vdW-DF2, RPBE and ωB97M-V are such single points on r²SCAN+rVV10's structures, and not those methods' own minima or saddles. RPBE has no dispersion term, so can put a state that dispersion binds, as it does a large adsorbed molecule, far too high.", "search": "Paths were searched with the potential PET-MAD (PET-MAD-S 1.6, learned from r²SCAN without spin), with D3(BJ) added. From 16 choices of reacting atoms it relaxed 193 poses with the bonds half made, tried to climb from 23 of them to saddles, and drove the bonds from 20 other starts, and found 28 paths, repeats included. The choices were of these sorts: H goes to a bridging F of the same Sc atom; H goes to a terminal F that isn't bonded to that Sc atom. One of the lowest paths was then tried in DFT. Each saddle has a negative curvature in DFT, and was followed down on both sides. A lower path, or another reaction altogether, may exist. Any barrier between the gas and the path's start wasn't searched for in DFT. Where a path's products lie above its saddle, it was ranked mostly by their energy in the potential. The potential also searched for deeper bound states, from about 30 starts in which the ligand had already passed.", "zero_point_terms": "They are harmonic, from the vibrations of 10 atoms at and around the reacting bonds, with all the others held.", "warnings": "The optimiser's points go through the program's interface for dynamics, which can warn of a trajectory's energy whenever the search jumps to an unrelated structure. A real change of electronic state at a given structure shows against its single point, and is then listed as a doubt."}, "known_errors": ["This sort missed our check against the temperatures at which chlorosilanes begin to exchange Cl for F on fluoride powders, which tests only an order. Over 14 cases, the path's highest point over the free reagent in r²SCAN+rVV10 put 16 of 22 like pairs (73%) in the measured order, where the mark was 75% and chance gives 50%. No other reagent or sort of surface was tested. Si(CH₃)₄, which doesn't react, lay above SiCl₄ on 5 of the 5 fluorides that have both values, where the mark was 5 of 6. No single step's measured barrier was found.", "A search with twice the effort and another seed led DFT to a highest saddle or a product over 0.1 eV lower in 8 of 28 repeated cases (by up to 1.19 eV), and to another sort of outcome in 3. On bare oxides alone, it found a lower one in 4 of 7. A finer k-mesh changed 14 cases' energies by 0.003 eV on average (0.4% of their mean size), and by at most 0.01.", "Molecules and crystals passed our check of the changes between like cases, against measured or tabulated enthalpies, which include the vibrations that these energies lack. r²SCAN+rVV10's mean errors, with their shares of the enthalpies' mean size, were 0.17 eV (5%) for 19 sublimations of halides, 0.10 eV (9%) for 13 gaseous dimers and adducts, 0.31 eV (33%) for 9 gas reactions that each exchange two to four F for Cl (half of it from InF₃ alone) and 0.33 eV (35%) for 4 reactions that form gaseous acetylacetonates. In the first two groups its values mostly lie above the enthalpies. On r²SCAN+rVV10's structures the four shares were 4, 8, 50 and 52% in HSE06-D3(BJ); 11, 10, 39 and 46% in rev-vdW-DF2; 43, 42, 41 and 53% in RPBE; 4, 5, 35 and 24% in ωB97M-V.", "Energies are electronic ones, extrapolated to no smearing, with no zero-point, thermal or entropy terms and no spin–orbit coupling. They hold for this slab and coverage, and the slab's size wasn't varied for this case."], "doubts": ["Some of these results are doubtful; see the notes after them."], "reacting_bonds": {"site_and_mechanism": "H goes to a terminal F that isn't bonded to that Sc atom", "bonds_to_form": ["I122–Sc23", "H121–F112"], "bonds_to_break": ["H121–I122"]}, "outcome": "One saddle was found on the path. This path's largest rise is from the path's start to the products apart. Off this path, a larger rise is the leaving molecule's desorption (with any later settling of the surface), after the exchange, from the most strongly bound state that a separate search found.", "values": [{"quantity": "barrier, for a later part of the step"}, {"quantity": "saddle's energy from the gas, for a later part of the step"}, {"quantity": "reverse barrier, for a part of the step"}, {"quantity": "largest rise", "definition": "Each method's own largest rise from one state to a later one, between the reactants and the products, among the path's states that it calculated. In r²SCAN+rVV10 it's from the path's start to the products apart.", "eV": {"r²SCAN+rVV10": 0.89, "HSE06-D3(BJ)": 0.8, "rev-vdW-DF2": 0.81, "RPBE": 0.7, "ωB97M-V": 0.73}, "agreement": "The slab's 4 methods with dispersion span 0.16 eV, or 18% of r²SCAN+rVV10's value.", "zero_point_term_to_add_eV": {"r²SCAN+rVV10": 0.0}}, {"quantity": "reaction energy", "definition": "The energy of the products apart less that of the reactants apart. It's negative where the step releases energy. The surface after was relaxed from this path's end, and may not be in its lowest form.", "eV": {"r²SCAN+rVV10": 0.0, "HSE06-D3(BJ)": -0.1, "rev-vdW-DF2": 0.13, "RPBE": 0.36, "ωB97M-V": -0.05}, "agreement": "The slab's 4 methods with dispersion disagree on the sign, and span 0.23 eV.", "zero_point_term_to_add_eV": {"r²SCAN+rVV10": 0.07}}, {"quantity": "reaction energy before anything leaves", "definition": "The energy of the path's end less that of the reactants apart.", "eV": {"r²SCAN+rVV10": -0.34, "HSE06-D3(BJ)": -0.32, "rev-vdW-DF2": -0.08, "RPBE": 0.52, "ωB97M-V": -0.26}, "agreement": "The slab's 4 methods with dispersion agree on the sign, and span 0.26 eV, or 76% of r²SCAN+rVV10's value. RPBE, without dispersion, has the opposite sign to r²SCAN+rVV10.", "zero_point_term_to_add_eV": {"r²SCAN+rVV10": 0.16}}, {"quantity": "desorption energy of what leaves", "definition": "The energy of the products apart less that of the path's end. It includes the surface's relaxation afterwards, and no barrier to it was searched for.", "eV": {"r²SCAN+rVV10": 0.34, "HSE06-D3(BJ)": 0.21, "rev-vdW-DF2": 0.22, "RPBE": -0.16, "ωB97M-V": 0.21}, "agreement": "The slab's 4 methods with dispersion agree on the sign, and span 0.13 eV, or 38% of r²SCAN+rVV10's value. RPBE, without dispersion, has the opposite sign to r²SCAN+rVV10.", "zero_point_term_to_add_eV": {"r²SCAN+rVV10": -0.09}}, {"quantity": "energy of the deepest bound state that a separate search found", "definition": "From the reactants apart. The potential proposed it, and DFT relaxed it. The way into it wasn't calculated. In it the exchange is done, and the molecule that is to leave is still adsorbed. It has the bonds Sc23–F112 2.09, Sc24–I122 2.91, Sc27–I122 3.03, F112–H121 1.06 and F115–H121 1.25 Å.", "eV": {"r²SCAN+rVV10": -1.41, "HSE06-D3(BJ)": -1.37, "rev-vdW-DF2": -1.08, "RPBE": -0.41, "ωB97M-V": -1.39}, "agreement": "The slab's 4 methods with dispersion agree on the sign, and span 0.33 eV, or 23% of r²SCAN+rVV10's value. RPBE, without dispersion, has the same sign as r²SCAN+rVV10."}, {"quantity": "rise from that state", "definition": "The energy of the leaving gas and the surface after the step, less that state's. It is the leaving molecule's desorption (with any later settling of the surface), after the exchange, from the most strongly bound state that a separate search found. It matters only if the molecule reaches that state. The other values count from the path's own states.", "eV": {"r²SCAN+rVV10": 1.41, "HSE06-D3(BJ)": 1.27, "rev-vdW-DF2": 1.22, "RPBE": 0.77, "ωB97M-V": 1.35}, "agreement": "The slab's 4 methods with dispersion span 0.19 eV, or 13% of r²SCAN+rVV10's value."}], "notes": ["The bond H121–F112 is already made at the path's start, so the reagent is chemically bound there, and any barrier to that bond's forming is unknown.", "No rate is given, since the barrier or the vibrations that were calculated don't support one."], "states": {"about": "All of these are r²SCAN+rVV10's, unless a key names another method. An atom's number is its place in the cell, and a bonded neighbour is any atom within about 1.3 times the sum of the covalent radii, which at a saddle can be a mere contact. Energies count from the surface before the step, with any arriving gas far away. An imaginary wavenumber is from DFT's curvature along a direction that the optimiser's model gave, so its size is a lower limit. Stiff vibrations are the harmonic ones above 1300 cm⁻¹, of the atoms around the reacting bonds alone. A slab's gap and edges are those of the whole thin slab at its k-points, surface states and underside included, so they aren't the material's own. Where a molecule has no bound empty level, its LUMO is a state of its box. The dipole is the whole cell's, and is positive where its positive end is on top. A bond is called parted once it's over a fifth longer than at first, so its atoms can still be bonded neighbours.", "in_order": [{"state": "the surface before the step", "is": "a minimum", "bonded_neighbours_Å": {"Sc23": "F70 1.92, F97 1.98, F98 1.99, F99 1.99, F92 1.99", "F112": "Sc24 1.83"}, "bader_charges_e": {"Sc23": 2.27, "F112": -0.69}, "gap_eV": {"r²SCAN+rVV10": 5.96, "HSE06-D3(BJ)": 7.66}, "band_edges_from_the_vacuum_eV": {"r²SCAN+rVV10": {"highest_filled": -10.08, "lowest_empty": -4.12}, "HSE06-D3(BJ)": {"highest_filled": -11.18, "lowest_empty": -3.52}}, "dipole_e_Å": 0.01}, {"state": "the arriving gas", "is": "a molecule of HI", "lengths_Å": {"H121–I122": 1.61}, "stiff_vibrations_per_cm": [2320], "bonded_neighbours_Å": {"H121": "I122 1.61", "I122": "H121 1.61"}, "bader_charges_e": {"H121": -0.06, "I122": 0.06}, "homo_lumo_gap_eV": {"r²SCAN+rVV10": 5.61, "HSE06-D3(BJ)": 6.19}}, {"state": "the path's start", "is": "a minimum", "energy_eV": -0.89, "lengths_Å": {"I122–Sc23": 2.89, "H121–F112": 1.08, "H121–I122": 2.0}, "stiff_vibrations_per_cm": [1645], "bonded_neighbours_Å": {"Sc23": "F97 2.00, F98 2.01, F70 2.01, F92 2.01, F99 2.07, I122 2.89", "F112": "H121 1.08, Sc24 2.05", "H121": "F112 1.08, I122 2.00", "I122": "H121 2.00, Sc23 2.89"}, "bader_charges_e": {"Sc23": 2.22, "F112": -0.73, "H121": 0.57, "I122": -0.51, "sum over the atoms from the gas": 0.05}, "gap_eV": {"r²SCAN+rVV10": 3.19, "HSE06-D3(BJ)": 4.27}, "dipole_e_Å": 0.1}, {"state": "the saddle", "is": "a saddle", "energy_eV": -0.24, "lengths_Å": {"I122–Sc23": 2.9, "H121–F112": 0.93, "H121–I122": 3.72}, "angles_deg": {"H121–I122–Sc23": 125, "I122–H121–F112": 48}, "imaginary_wavenumber_per_cm": 142, "stiff_vibrations_per_cm": [3969], "bonded_neighbours_Å": {"Sc23": "F70 1.99, F98 2.01, F92 2.01, F97 2.04, F99 2.08, I122 2.90", "F112": "H121 0.93, Sc24 2.43", "H121": "F112 0.93", "I122": "Sc23 2.90, Sc24 3.05"}, "bader_charges_e": {"Sc23": 2.22, "F112": -0.74, "H121": 0.75, "I122": -0.61}, "gap_eV": {"r²SCAN+rVV10": 3.43, "HSE06-D3(BJ)": 4.49}, "dipole_e_Å": 0.36, "other_bonds_since_the_reactants": "Sc24–I122 formed, and Sc24–F112 parted"}, {"state": "the path's end", "is": "a minimum", "energy_eV": -0.34, "lengths_Å": {"I122–Sc23": 2.88, "H121–F112": 0.97, "H121–I122": 4.02}, "stiff_vibrations_per_cm": [3231], "bonded_neighbours_Å": {"Sc23": "F70 1.99, F97 2.01, F98 2.01, F92 2.01, F99 2.08, I122 2.88", "F112": "H121 0.97, Sc24 2.23", "H121": "F112 0.97", "I122": "Sc23 2.88, Sc24 2.99"}, "bader_charges_e": {"Sc23": 2.22, "F112": -0.76, "H121": 0.75, "I122": -0.59}, "gap_eV": {"r²SCAN+rVV10": 3.48, "HSE06-D3(BJ)": 4.53}, "dipole_e_Å": 0.2, "other_bonds_since_the_reactants": "Sc24–I122 formed, and Sc24–F112 parted"}, {"state": "the surface after the step", "is": "a minimum", "lengths_Å": {"I122–Sc23": 3.05}, "bonded_neighbours_Å": {"Sc23": "F70 1.98, F98 2.00, F92 2.00, F97 2.03, F99 2.08, I122 3.05", "I122": "Sc24 2.90, Sc23 3.05"}, "bader_charges_e": {"Sc23": 2.24, "I122": -0.63}, "gap_eV": {"r²SCAN+rVV10": 3.59, "HSE06-D3(BJ)": 4.68}, "band_edges_from_the_vacuum_eV": {"r²SCAN+rVV10": {"highest_filled": -7.54, "lowest_empty": -3.94}, "HSE06-D3(BJ)": {"highest_filled": -8.0, "lowest_empty": -3.32}}, "dipole_e_Å": 0.16, "other_bonds_since_the_reactants": "Sc24–I122 formed"}, {"state": "the leaving gas", "is": "a molecule of HF", "lengths_Å": {"H121–F112": 0.92}, "stiff_vibrations_per_cm": [4093], "bonded_neighbours_Å": {"F112": "H121 0.92", "H121": "F112 0.92"}, "bader_charges_e": {"F112": -0.72, "H121": 0.72}, "homo_lumo_gap_eV": {"r²SCAN+rVV10": 9.74, "HSE06-D3(BJ)": 10.74}}]}, "structures": {"about": "Positions in Å of the reacting groups and the atoms that hold them, with the vacuum along +z. The minima and saddles are r²SCAN+rVV10's. The slab is periodic in its plane, so two bonded atoms may be printed a cell apart.", "the path's start": "Sc23 8.90 1.24 16.03; Sc24 7.64 -2.56 16.18; F70 8.88 1.39 14.03; F92 10.80 0.59 15.93; F97 9.54 3.13 16.21; F98 7.00 1.88 16.03; F99 8.25 -0.71 15.79; F112 7.73 -2.07 18.17; H121 8.10 -1.10 18.48; I122 8.79 0.73 18.87", "the saddle": "Sc23 8.87 1.16 15.94; Sc24 7.70 -2.42 16.23; F70 8.94 1.53 13.98; F92 10.80 0.58 15.95; F97 9.52 3.06 16.33; F98 7.00 1.89 16.00; F99 8.26 -0.72 15.29; F112 7.65 -3.44 18.42; H121 8.32 -4.06 18.58; I122 8.33 -0.34 18.36", "the path's end": "Sc23 8.90 1.23 15.91; Sc24 7.74 -2.26 16.22; F70 8.95 1.61 13.96; F92 10.81 0.59 15.88; F97 9.55 3.08 16.33; F98 7.01 1.90 15.99; F99 8.26 -0.63 15.22; F112 7.39 -3.20 18.21; H121 7.15 -4.02 17.75; I122 8.44 -0.26 18.33", "the deeper bound state": "Sc23 9.02 1.24 15.99; Sc24 7.49 -2.51 16.09; Sc27 3.93 -1.31 15.93; F70 8.77 1.37 14.02; F92 10.93 0.60 15.57; F97 9.61 3.14 16.13; F98 7.13 1.86 16.30; F99 8.30 -0.68 16.01; F112 9.76 0.89 17.91; F115 11.98 0.28 17.97; H121 10.78 0.61 18.00; I122 5.72 -1.86 18.31"}, "notes_on_the_results": {"doubts": ["At the path's start H121–I122 parted already. No saddle was located for that, and one may lie higher.", "One of the potential's lowest adsorbed complexes reacted as DFT relaxed it, by this step or another, so there may be a way with no barrier."]}, "run_times": ["search for a molecule's low forms with the learned potential OrbMol-v2, 2 runs (2 atoms): 9 to 16 s each on 8 vCPUs (AMD EPYC).", "search for the step's paths with the learned potential PET-MAD and D3(BJ) (122 atoms): 4,633 s on 16 vCPUs (AMD EPYC).", "r²SCAN+rVV10 relaxation, with the learned potential PET-MAD choosing the steps, 12 runs (120 to 122 atoms): 54 to 260 s each on 16 vCPUs (AMD EPYC, Intel Xeon).", "r²SCAN+rVV10 single point, with a search for lower electronic states, 15 runs (120 to 122 atoms): 88 to 499 s each on 16 vCPUs (AMD EPYC, Intel Xeon, Intel Xeon 6975P-C).", "r²SCAN+rVV10 relaxation of a molecule in the DFT code, with the learned potential PET-MAD choosing the steps, 3 runs (2 atoms): 15 to 21 s each on 8 vCPUs (AMD EPYC).", "r²SCAN+rVV10 single point of a molecule in the DFT code, with a search for lower electronic states, 5 runs (2 atoms): 14 to 56 s each on 8 vCPUs (AMD EPYC, Intel Xeon).", "r²SCAN+rVV10 search for saddles and their ends in the DFT code, with the learned potential PET-MAD choosing the steps (122 atoms): 1,277 s on 16 vCPUs (AMD EPYC).", "rev-vdW-DF2 single point of a molecule in the DFT code, with a search for lower electronic states, 4 runs (2 atoms): 14 to 21 s each on 8 vCPUs (AMD EPYC).", "RPBE single point of a molecule in the DFT code, with a search for lower electronic states, 4 runs (2 atoms): 8 to 11 s each on 8 vCPUs (AMD EPYC).", "HSE06-D3(BJ) single point of a molecule in the DFT code, with a search for lower electronic states, 4 runs (2 atoms): 13 to 23 s each on 8 vCPUs (AMD EPYC, Intel Xeon).", "ωB97M-V single point of a molecule in the DFT code, with a search for lower electronic states, 4 runs (2 atoms): 36 to 90 s each on 8 vCPUs (AMD EPYC).", "rev-vdW-DF2 single point, with a search for lower electronic states, 4 runs (120 to 122 atoms): 52 to 94 s each on 16 vCPUs (AMD EPYC, Intel Xeon).", "RPBE single point, with a search for lower electronic states, 4 runs (120 to 122 atoms): 37 to 128 s each on 16 vCPUs (AMD EPYC, Intel Xeon).", "HSE06-D3(BJ) single point, with a search for lower electronic states, 2 runs (120 atoms): 437 to 883 s each on 16 vCPUs (AMD EPYC).", "ωB97M-V single point, with a search for lower electronic states, 2 runs (120 atoms): 2,180 to 2,272 s each on 16 vCPUs (AMD EPYC, Intel Xeon).", "rev-vdW-DF2 single points on 4 structures in the DFT code, with a search for lower electronic states (122 atoms): 354 s on 16 vCPUs (Intel Xeon).", "RPBE single points on 4 structures in the DFT code, with a search for lower electronic states (122 atoms): 243 s on 16 vCPUs (AMD EPYC).", "HSE06-D3(BJ) single points on 4 structures in the DFT code, with a search for lower electronic states (122 atoms): 112 s on one H100.", "ωB97M-V single points on 4 structures in the DFT code, with a search for lower electronic states (122 atoms): 203 s on one H100.", "r²SCAN+rVV10 force constants by finite differences in the DFT code, 5 runs (120 to 122 atoms): 478 to 1,529 s each on 16 vCPUs (AMD EPYC, Intel Xeon, Intel Xeon 6975P-C).", "r²SCAN+rVV10 force constants by finite differences in the DFT code, 2 runs (2 atoms): 35 to 41 s each on 8 vCPUs (AMD EPYC).", "search for bound states with the learned potential PET-MAD and D3(BJ) (122 atoms): 302 s on 16 vCPUs (Intel Xeon).", "HSE06-D3(BJ) single point, with a search for lower electronic states, 2 runs (120 to 122 atoms): 24 to 27 s each on one H100.", "ωB97M-V single point, with a search for lower electronic states (122 atoms): 47 s on one H100.", "ωB97M-V single point, with a search for lower electronic states (120 atoms): 54 s on one H200.", "search for low forms with the learned potential PET-MAD and D3(BJ) (120 atoms): 947 s on 16 vCPUs (Intel Xeon).", "r²SCAN+rVV10 relaxation of a molecule in the DFT code, with the learned potential OrbMol-v2 choosing the steps, 2 runs (2 atoms): 12 s each on 16 vCPUs (AMD EPYC)."]}